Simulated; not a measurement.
{"formula": "Mn2TiSi", "space_group": "P4/mmm", "property": "orbital make-up of the electronic states", "method": {"name": "r²SCAN, with Löwdin's projections of the states", "program": "our DFT code", "known_error": "In our tests on 61 crystals, our DFT code and VASP agreed within 0.05 eV on a centre and 1 point on a share nine times in ten, but another choice of orbitals often changes a share by 10 to 60% of itself, and typically moves a centre by 0.1 eV, or by 0.3 for an early metal's d and 0.7 for a metal's p."}, "notes": ["Our DFT code projects the states on free atoms' orbitals, made orthogonal by Löwdin's method, and our own script averages over energy, so counts and shares are approximate.", "A shell's centre is the mean energy of the middle 80% of its filled states, over all its element's atoms, and its marks are the means around their 10% and 90% points. Its count includes its share of the bonds, so a formally empty shell has one too.", "Energies are from the Fermi level, and states are counted down to −12 eV, or −17 for Ti 3d and Si 3p. A shell may have gaps between its marks, so its centre is a mean and needn't be a level. Weight in a distant band can pull a mark far out, and the centre too.", "Densities of states are of both spins, and are converged to about 5%, except beside narrow peaks and in dips. Those at the Fermi level are averaged over about 0.1 eV, so beside a steep edge they take in its tail.", "The rest of the states lies in shells that aren't named, such as most elements' outer s, or in no orbital, as between the atoms. Most metals' empty p shells aren't projected on, so their neighbours' counts and shares take in part of that weight.", "The remaining notes are on the crystal's structure and ground state.", "r²SCAN can give a metal moments that are too large, or that the real one lacks, and can choose the wrong order."], "caution": "The crystal's structure or ground state is in some doubt; see the notes after the results.", "values": {"filled_shells": {"Mn 3d": {"electrons_per_atom": 5.9, "centre_eV": -2.32, "lower_mark_eV": -4.3, "upper_mark_eV": -0.9}, "Ti 3d": {"electrons_per_atom": 3.0, "centre_eV": -2.29, "lower_mark_eV": -4.9, "upper_mark_eV": -0.7}, "Si 3p": {"electrons_per_atom": 3.2, "centre_eV": -4.24, "lower_mark_eV": -6.3, "upper_mark_eV": -1.8}}, "states_at_the_fermi_level_per_eV_per_atom": 0.62, "mean_states_per_eV_per_atom_in_ranges_from_the_fermi_level": {"−1.5 to 0 eV": 0.72, "−0.3 to 0 eV": 0.55, "0 to 0.3 eV": 0.59, "0 to 1.5 eV": 0.78}, "shares_at_the_fermi_level_percent": {"Mn 3d": 64, "Ti 3d": 17, "Si 3p": 5, "the rest": 15}, "states_at_the_fermi_level_per_eV_per_atom_of_its_element": {"Mn 3d": 0.8, "Ti 3d": 0.41, "Si 3p": 0.12}}, "structure": {"cell": {"a": 3.913, "c": 3.292}, "sites": [["Mn", "2e", 0, 0.5, 0.5], ["Ti", "1a", 0, 0, 0], ["Si", "1c", 0.5, 0.5, 0]], "relaxed_in": "r²SCAN", "starting_structure": "a calculated one from the Open Quantum Materials Database"}, "ground_state": {"method": "r²SCAN", "program": "our DFT code", "energy_above_hull_meV_per_atom": 121, "magnetic_order": "ferrimagnetic"}, "notes_on_the_results": {"notes": ["Within 1.5 eV of the Fermi level the density of states, per eV and atom and averaged over about 0.1 eV, is highest (1.37) at the lower end of that range. Within 1.5 eV of the Fermi level it is lowest (0.37) at −0.50 eV.", "The remaining notes are on the crystal's structure and ground state.", "Another structure of this formula, one from the Materials Project in space group Fm-3m, lies 31 meV per atom below the crystal."]}, "run_times": {"this_property": ["Our DFT code, r²SCAN single point with density of states (4 atoms, 891 k-points, 5,780-point k-mesh for the density of states, spin-polarised): 45 s on 4 vCPUs (AMD EPYC)."]}}